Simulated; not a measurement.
{"formula": "SrMgO2", "space_group": "Pnma", "property": "infrared spectrum", "method": {"name": "r²SCAN, from the harmonic vibrations at Γ and the Born charges", "program": "dft", "known_error": "In our tests of r²SCAN on 200 measured infrared and Raman lines of 41 crystals, half of the frequencies were within 1.6% and nine in ten within 7%, soft ones worst, but no intensity was compared with a measurement."}, "notes": ["By symmetry, the optical modes are 8Ag + 4B1g + 8B2g + 4B3g, seen in Raman spectra alone; 7B1u + 3B2u + 7B3u, seen in infrared spectra alone; and 4Au, seen in neither.", "Only a few kinds of bond are examined in naming a mode's motion, so it may also stretch others.", "The lines are at their harmonic, transverse frequencies. Stability away from Γ wasn't calculated. Intensities are areas, averaged over directions and for a mole of the formula as it's written. A relative one has the largest as 100, and is null where symmetry forbids the line. Brackets give the direction of the field that is absorbed. Only the main shares of the kinetic energy are given.", "The remaining notes are on the crystal's structure and ground state.", "The gap in r²SCAN is typically 20 to 30% too narrow, by our tests."], "caution": "The crystal's structure or ground state is in some doubt; see the notes after the results.", "structure": {"cell": {"a": 5.828, "b": 3.35, "c": 11.313}, "sites": [["Sr", "4c", 0.1723, 0.25, 0.1309], ["Mg", "4c", 0.3152, 0.25, 0.8685], ["O", "4c", 0.0712, 0.25, 0.7435], ["O", "4c", 0.25, 0.25, 0.4585]], "relaxed_in": "r²SCAN", "starting_structure": "a calculated one from the Open Quantum Materials Database"}, "values": {"infrared_active_lines": 17, "strongest_line_cm-1": 497, "its_intensity_km_per_mol": 417, "total_intensity_km_per_mol": 2245, "highest_polar_longitudinal_frequency_cm-1": 687, "lines": [{"frequency_cm-1": 41, "symmetry": "Ag", "relative_intensity": null, "raman_active": true, "kinetic_energy": "Sr 65%, Mg 22%"}, {"frequency_cm-1": 80, "symmetry": "B1g", "relative_intensity": null, "raman_active": true, "kinetic_energy": "Sr 79%"}, {"frequency_cm-1": 107, "symmetry": "Au", "relative_intensity": null, "raman_active": false, "kinetic_energy": "Sr 97%"}, {"frequency_cm-1": 115, "symmetry": "B3g", "relative_intensity": null, "raman_active": true, "kinetic_energy": "Sr 99%"}, {"frequency_cm-1": 124, "symmetry": "B2g", "relative_intensity": null, "raman_active": true, "kinetic_energy": "Sr 88%"}, {"frequency_cm-1": 127, "symmetry": "B1u (∥ c)", "relative_intensity": 0, "raman_active": false, "kinetic_energy": "Sr 85%"}, {"frequency_cm-1": 142, "symmetry": "Ag", "relative_intensity": null, "raman_active": true, "kinetic_energy": "Sr 83%"}, {"frequency_cm-1": 158, "symmetry": "B3u (∥ a)", "relative_intensity": 3, "raman_active": false, "kinetic_energy": "Sr 87%"}, {"frequency_cm-1": 168, "symmetry": "B2g", "relative_intensity": null, "raman_active": true, "kinetic_energy": "Sr 94%"}, {"frequency_cm-1": 173, "symmetry": "B3u (∥ a)", "relative_intensity": 47, "raman_active": false, "kinetic_energy": "O 71%, Sr 28%"}, {"frequency_cm-1": 180, "symmetry": "B1u (∥ c)", "relative_intensity": 7, "raman_active": false, "kinetic_energy": "O 91%"}, {"frequency_cm-1": 180, "symmetry": "B2u (∥ b)", "relative_intensity": 31, "raman_active": false, "kinetic_energy": "Sr 39%, Mg 32%, O 30%"}, {"frequency_cm-1": 181, "symmetry": "Ag", "relative_intensity": null, "raman_active": true, "kinetic_energy": "O 46%, Mg 28%, Sr 26%"}, {"frequency_cm-1": 185, "symmetry": "Au", "relative_intensity": null, "raman_active": false, "kinetic_energy": "Mg 54%, O 44%"}, {"frequency_cm-1": 195, "symmetry": "B1g", "relative_intensity": null, "raman_active": true, "kinetic_energy": "Mg 42%, O 38%, Sr 21%"}, {"frequency_cm-1": 207, "symmetry": "B2g", "relative_intensity": null, "raman_active": true, "kinetic_energy": "O 49%, Mg 44%"}, {"frequency_cm-1": 213, "symmetry": "B3g", "relative_intensity": null, "raman_active": true, "kinetic_energy": "Mg 60%, O 40%"}, {"frequency_cm-1": 226, "symmetry": "B1u (∥ c)", "relative_intensity": 51, "raman_active": false, "kinetic_energy": "O 43%, Sr 38%, Mg 19%"}, {"frequency_cm-1": 241, "symmetry": "B3u (∥ a)", "relative_intensity": 12, "raman_active": false, "kinetic_energy": "O 65%, Mg 19%, Sr 17%"}, {"frequency_cm-1": 242, "symmetry": "B3g", "relative_intensity": null, "raman_active": true, "kinetic_energy": "O 94%"}, {"frequency_cm-1": 243, "symmetry": "Au", "relative_intensity": null, "raman_active": false, "kinetic_energy": "O 93%"}, {"frequency_cm-1": 249, "symmetry": "Ag", "relative_intensity": null, "raman_active": true, "kinetic_energy": "O 84%"}, {"frequency_cm-1": 275, "symmetry": "B2g", "relative_intensity": null, "raman_active": true, "kinetic_energy": "O 68%, Mg 31%"}, {"frequency_cm-1": 290, "symmetry": "B1g", "relative_intensity": null, "raman_active": true, "kinetic_energy": "O 85%"}, {"frequency_cm-1": 292, "symmetry": "B2u (∥ b)", "relative_intensity": 48, "raman_active": false, "kinetic_energy": "O 87%"}, {"frequency_cm-1": 295, "symmetry": "B3u (∥ a)", "relative_intensity": 37, "raman_active": false, "kinetic_energy": "Mg 54%, O 46%"}, {"frequency_cm-1": 327, "symmetry": "Ag", "relative_intensity": null, "raman_active": true, "kinetic_energy": "O 71%, Mg 23%"}, {"frequency_cm-1": 348, "symmetry": "B3u (∥ a)", "relative_intensity": 18, "raman_active": false, "kinetic_energy": "O 51%, Mg 45%"}, {"frequency_cm-1": 365, "symmetry": "B1u (∥ c)", "relative_intensity": 51, "raman_active": false, "kinetic_energy": "Mg 76%, O 18%"}, {"frequency_cm-1": 391, "symmetry": "B2g", "relative_intensity": null, "raman_active": true, "kinetic_energy": "O 82%"}, {"frequency_cm-1": 393, "symmetry": "Ag", "relative_intensity": null, "raman_active": true, "kinetic_energy": "O 69%, Mg 28%"}, {"frequency_cm-1": 443, "symmetry": "B2g", "relative_intensity": null, "raman_active": true, "kinetic_energy": "Mg 58%, O 36%"}, {"frequency_cm-1": 445, "symmetry": "B1u (∥ c)", "relative_intensity": 38, "raman_active": false, "kinetic_energy": "O 60%, Mg 39%"}, {"frequency_cm-1": 472, "symmetry": "B1u (∥ c)", "relative_intensity": 13, "raman_active": false, "kinetic_energy": "O 75%, Mg 24%"}, {"frequency_cm-1": 481, "symmetry": "Ag", "relative_intensity": null, "raman_active": true, "kinetic_energy": "Mg 51%, O 45%", "motion": "stretches Mg–O"}, {"frequency_cm-1": 497, "symmetry": "B2u (∥ b)", "relative_intensity": 100, "raman_active": false, "kinetic_energy": "O 61%, Mg 39%", "motion": "stretches Mg–O"}, {"frequency_cm-1": 498, "symmetry": "Au", "relative_intensity": null, "raman_active": false, "kinetic_energy": "O 61%, Mg 39%", "motion": "stretches Mg–O"}, {"frequency_cm-1": 505, "symmetry": "B3g", "relative_intensity": null, "raman_active": true, "kinetic_energy": "O 65%, Mg 35%", "motion": "stretches Mg–O"}, {"frequency_cm-1": 505, "symmetry": "B1g", "relative_intensity": null, "raman_active": true, "kinetic_energy": "O 65%, Mg 35%", "motion": "stretches Mg–O"}, {"frequency_cm-1": 532, "symmetry": "B3u (∥ a)", "relative_intensity": 28, "raman_active": false, "kinetic_energy": "O 78%, Mg 21%", "motion": "stretches Mg–O"}, {"frequency_cm-1": 534, "symmetry": "B2g", "relative_intensity": null, "raman_active": true, "kinetic_energy": "O 83%, Mg 16%"}, {"frequency_cm-1": 567, "symmetry": "Ag", "relative_intensity": null, "raman_active": true, "kinetic_energy": "O 65%, Mg 34%", "motion": "stretches Mg–O"}, {"frequency_cm-1": 589, "symmetry": "B3u (∥ a)", "relative_intensity": 28, "raman_active": false, "kinetic_energy": "O 57%, Mg 42%", "motion": "stretches Mg–O"}, {"frequency_cm-1": 640, "symmetry": "B1u (∥ c)", "relative_intensity": 24, "raman_active": false, "kinetic_energy": "O 85%", "motion": "stretches Mg–O"}, {"frequency_cm-1": 673, "symmetry": "B2g", "relative_intensity": null, "raman_active": true, "kinetic_energy": "O 75%, Mg 24%", "motion": "stretches Mg–O"}]}, "ground_state": {"method": "r²SCAN", "program": "dft", "energy_above_hull_meV_per_atom": 104, "magnetic_order": "none"}, "notes_on_the_results": {"notes": ["The Born charges, as means over directions and each element's atoms, are 2.39 for Sr, 1.85 for Mg and −2.12 for O.", "The remaining notes are on the crystal's structure and ground state.", "Started from a learned potential's guess instead, DFT relaxes the crystal into another form, with space group Pnma and 13.22 Å³ per atom, which is 17 meV per atom lower, and which the energy above the hull doesn't count."]}, "run_times": {"this_property": ["r²SCAN DFPT Γ-point phonons, permittivity and Born charges with their ground state (16 atoms, 48 k-points, further k-points of its own for the field's response): 29 s on 16 vCPUs (AMD EPYC)."]}}